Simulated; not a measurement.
{"formula": "MgCu4Ge", "space_group": "F-43m", "property": "plasma frequency and Fermi velocity", "method": {"name": "r²SCAN", "program": "The DFT code and BoltzTraP2 26.3.1", "known_error": "In our tests on 28 metals, its plasma frequencies missed the measured ones by 13% in the median and were mostly too high, most of all in the magnets Fe and FeSn, at 1.7 and 2.6 times the measured."}, "notes": ["BoltzTraP2 interpolated the bands from 220 irreducible k-points. The sums over the Fermi surface are at 300 K, without spin–orbit coupling. The plasma frequency is Drude's, unscreened. All electrons are taken to have one mean free path λ, which isn't calculated. Correlations that make electrons heavier are left out."], "structure": {"cell": {"a": 6.864}, "sites": [["Mg", "4a", 0, 0, 0], ["Cu", "16e", 0.6253, 0.6253, 0.6253], ["Ge", "4c", 0.25, 0.25, 0.25]], "relaxed_in": "r²SCAN", "starting_structure": "a calculated one from the Alexandria database"}, "values": {"plasma_frequency_eV": 3.8, "rms_fermi_velocity_1e5_m_per_s": 7.61, "resistivity_times_mean_free_path_1e-16_ohm_m2": 26.8}, "ground_state": {"method": "r²SCAN", "program": "dft", "energy_above_hull_meV_per_atom": 73, "magnetic_order": "none"}, "notes_on_the_results": {"notes": ["On their own k-mesh, these sums have 0.13 states per eV and atom at the Fermi level."]}, "run_times": {"this_property": ["r²SCAN single point with band energies, 5 runs (6 atoms, 8×8×8 k-mesh): from 10 s (bands at 45 k-points) to 27 s (bands at 320 k-points) on 4 vCPUs (AMD EPYC), summing to 87 s.", "BoltzTraP2, band interpolation and Boltzmann transport, 3 runs (6 atoms): from 5 s (2 bands, 45 irreducible k-points) to 7 s (3 bands, 220 irreducible k-points) on 4 vCPUs (Intel Xeon), summing to 19 s.", "Together these used 7.1 vCPU-minutes."]}}